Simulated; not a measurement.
{"material": "amorphous SiO₂/largely crystalline HfO₂ with an oxide layer of 75% Pb and 25% Sr", "family": "dipole layers between amorphous silica and largely crystalline hafnia", "design": {"dopant": "Pb", "codopant": "Sr", "share": 25}, "added_cations_1e14_per_cm2": {"Pb": 5.44, "Sr": 1.81}, "method": "Learned potentials made this structure. NEP89 quenched the two films, and PET-MAD relaxed them, and then, with every mass set to 25 u, melted the middle of the stack at 5000 K, held it at 3200 K for 4.5 ps, cooled it to 1400 K in 9 ps and then to 100 K, and relaxed it. r²SCAN at 500 eV (PAW, Γ point, dipole correction) then relaxed it for up to 12 steps, towards 0.12 eV/Å. Atoms tagged 0 stayed where the potentials put them, and those tagged 2 moved as one body. The undoped stacks' and crystalline oxides' values were calculated beforehand in the DFT code, with the same PAW files. A threshold shift is the vacuum step of a blank, which is the same stack with a layer of HfO₂, less this stack's.", "check_against_measurements": "This method missed its check: for six elements, differences between mean shifts were 0.32 V off, where 0.25 was allowed and predicting no change gives 0.44. That supports a large change's direction, and not its size. The other quantities are unchecked. No measured shift was compared for Pb. Measured with Sr alone, in other stacks: the most negative of five caps of unknown dose (Kirsch et al., Applied Physics Letters, 2008), whose shifts were 0.25 to 0.6 V in size (Sivasubramani et al., VLSI Symposium 2007).", "limits": "There is no silicon channel, gate metal or fixed charge, and the layer was put at the interface by hand. The potentials have no explicit long-range electrostatics. PET-MAD's energies favour large dipoles more than r²SCAN's do, so it probably exaggerates differences between layers. The slab's free faces can set its gap. The melt's height is fixed by an assumed volume for each oxide, which the added thickness mostly repeats.", "note": "This is one small glass. Its step scatters from glass to glass by 0.6 to 1.2 V, depending on the layer, so only the mean of many is a prediction. A state's shares are as the DFT code divides it among the atoms, and another division would give other shares.", "zero_of_the_shifts": "The blank only adds HfO₂ to HfO₂, which should shift nothing, yet its vacuum step lies 0.26 ± 0.05 V from that of the stack with no layer, for an unknown cause. So the zero of these shifts is unsure by about that much, and those from the blank were mostly more negative than the measured ones.", "threshold_shift_of_all_cells_V": {"mean": -1.01, "standard_error": 0.082, "cells": 128, "mean_from_the_stack_with_no_layer": -0.745}, "r2SCAN": {"vacuum_step_hafnia_less_silica_eV": 0.292, "slab_gap_eV": 3.075, "highest_filled_state_shares": {"O": 0.95, "Si": 0.0, "Hf": 0.05, "Pb": 0.0, "Sr": 0.0}, "lowest_empty_state_shares": {"O": 0.37, "Si": 0.03, "Hf": 0.0, "Pb": 0.59, "Sr": 0.01}, "threshold_shift_V": -1.644, "largest_force_left_eV_per_angstrom": 0.082, "dopants": {"Pb": {"effective_coordination_number": 2.6, "oxygen_bond_angstrom": 2.268, "share_of_its_oxygens_on_Si": 0.71, "share_of_its_oxygens_on_Hf": 0.5}, "Sr": {"effective_coordination_number": 4.42, "oxygen_bond_angstrom": 2.495, "share_of_its_oxygens_on_Si": 1.0, "share_of_its_oxygens_on_Hf": 0.0}}, "Si_O_Si_bridges": 41, "oxygens_on_one_Si": 14, "O_O_bonds": 0}, "structure_from_the_learned_potentials": {"cell_angstrom": [10.5, 10.5, 29.0], "elements": "O O O O Si O O Si O Si O Si O O O O O Si Si O O Si Si Si O Si O O O Si O O O Si Si O O O Si O Si O O Si O Si O O Si O O O O O Si O O O O O O Si O Si Si O O O Si O O Si O O Hf O O O O O Hf O Hf Hf O O O Hf Hf O Hf Hf O O Hf Hf O O O O O O O O O Hf O O Hf Hf O O O O O O O Hf O O O Hf Hf Hf O Hf Hf O O O Hf O O O Hf O O O Hf O Hf O Hf O O O Pb Sr O O Pb Pb O Pb O Pb O O Sr Pb", "tags": "1110101011001110101010100111111101010000011100000000000110011100111100011122121222121121222221111111221212212122121121211121112222122112211121221111111111111111", "positions_angstrom": [[9.28, 0.191, 9.548], [8.04, 8.393, 9.5], [7.398, 4.024, 11.704], [5.884, 2.443, 5.3], [9.712, 1.592, 10.176], [0.564, 1.267, 5.215], [5.238, 2.861, 11.063], [8.22, 1.629, 8.1], [8.524, 5.949, 9.183], [2.361, 5.324, 10.067], [4.979, 0.571, 7.065], [3.121, 4.092, 7.483], [9.654, 1.649, 11.772], [0.247, 8.636, 9.753], [8.991, 0.432, 14.071], [8.508, 2.124, 5.06], [0.671, 1.848, 9.626], [9.2, 8.319, 5.677], [1.496, 8.035, 8.83], [8.0, 7.351, 5.071], [5.577, 0.828, 9.661], [5.835, 0.018, 8.318], [8.604, 0.557, 12.556], [1.862, 1.843, 8.577], [3.276, 1.653, 5.431], [4.414, 7.846, 8.874], [8.577, 2.5, 9.466], [3.393, 4.757, 8.943], [3.695, 6.972, 16.56], [9.246, 9.214, 10.168], [5.795, 3.058, 13.677], [1.479, 6.459, 9.311], [7.012, 6.582, 7.348], [2.28, 6.53, 15.84], [3.934, 6.487, 5.97], [2.961, 8.58, 9.3], [9.583, 1.3, 7.297], [5.411, 6.386, 5.275], [4.66, 1.943, 6.25], [0.157, 7.94, 5.028], [6.974, 6.236, 5.747], [2.395, 3.145, 12.992], [3.172, 1.84, 9.546], [6.476, 2.838, 12.236], [1.915, 0.639, 7.486], [9.534, 1.0, 5.693], [1.792, 3.168, 7.615], [2.84, 7.321, 5.11], [8.152, 7.243, 8.308], [7.395, 0.229, 7.912], [2.162, 9.77, 5.224], [4.149, 7.168, 7.411], [7.429, 4.682, 5.428], [3.195, 5.057, 6.195], [1.643, 8.293, 5.608], [1.317, 4.174, 10.645], [4.947, 6.802, 9.911], [9.048, 9.944, 5.426], [7.467, 2.858, 7.342], [8.933, 9.585, 11.748], [9.425, 6.123, 18.195], [4.431, 1.524, 10.562], [4.41, 3.12, 7.339], [1.981, 0.748, 5.84], [1.823, 4.485, 12.302], [0.574, 5.29, 12.884], [5.507, 8.987, 8.523], [2.946, 5.575, 11.586], [7.337, 3.072, 5.734], [9.196, 7.953, 7.28], [1.437, 8.235, 7.204], [2.146, 3.447, 16.62], [5.756, 8.613, 18.321], [0.456, 8.656, 20.295], [2.23, 0.532, 23.544], [0.477, 6.93, 23.968], [5.62, 6.118, 18.213], [2.233, 9.778, 21.96], [5.796, 0.953, 18.222], [5.73, 9.786, 21.956], [9.229, 0.533, 23.542], [5.73, 7.259, 22.157], [9.21, 9.995, 19.804], [5.73, 0.535, 23.541], [7.521, 6.796, 16.435], [9.151, 3.446, 18.314], [5.73, 2.009, 22.151], [7.49, 2.123, 18.726], [7.481, 8.372, 22.44], [7.48, 4.49, 23.913], [5.729, 5.785, 23.545], [0.481, 3.118, 22.442], [3.981, 4.489, 23.917], [5.842, 3.444, 18.3], [7.485, 7.385, 18.425], [0.39, 2.118, 18.575], [7.502, 5.916, 19.883], [0.447, 5.947, 20.161], [4.002, 8.659, 20.302], [2.099, 3.655, 18.266], [0.48, 4.488, 23.914], [9.23, 7.254, 22.148], [9.174, 0.952, 18.22], [7.483, 6.932, 23.967], [4.057, 0.652, 20.031], [7.481, 3.122, 22.44], [2.23, 7.251, 22.154], [9.226, 8.639, 18.288], [3.979, 8.37, 22.444], [9.255, 4.798, 19.828], [7.48, 9.74, 23.915], [0.478, 9.738, 23.911], [7.48, 3.392, 20.326], [2.23, 2.001, 22.153], [0.431, 0.647, 20.019], [2.256, 1.117, 18.376], [3.978, 6.931, 23.972], [5.734, 4.788, 19.818], [9.231, 2.004, 22.153], [2.082, 4.875, 15.875], [3.97, 3.372, 20.197], [2.216, 4.864, 19.911], [3.979, 3.121, 22.442], [3.952, 7.4, 18.638], [4.018, 5.924, 20.13], [2.25, 10.12, 19.831], [2.229, 5.781, 23.546], [5.729, 4.537, 21.958], [3.979, 1.681, 23.968], [3.981, 9.739, 23.917], [4.104, 2.098, 18.555], [7.479, 1.682, 23.966], [9.227, 9.782, 21.957], [3.616, 2.748, 16.472], [5.762, 9.989, 19.807], [9.231, 4.531, 21.956], [0.48, 1.679, 23.972], [0.473, 3.376, 20.254], [0.539, 7.431, 18.638], [7.495, 8.639, 20.263], [9.23, 5.784, 23.54], [7.487, 0.673, 20.121], [0.481, 8.367, 22.439], [2.232, 4.53, 21.961], [3.96, 0.695, 11.841], [0.841, 7.148, 16.404], [4.13, 1.835, 14.274], [9.439, 4.946, 11.092], [2.569, 6.89, 14.308], [1.485, 9.93, 13.888], [1.59, 7.86, 12.771], [5.592, 5.632, 16.024], [0.844, 2.49, 16.442], [0.101, 10.439, 15.542], [7.183, 1.298, 12.222], [9.472, 5.645, 16.034], [2.214, 6.264, 18.482], [2.236, 8.765, 18.366], [6.166, 4.823, 9.584], [1.728, 0.873, 12.192]]}, "structure_after_r2SCAN": {"cell_angstrom": [10.5, 10.5, 29.0], "elements": "O O O O Si O O Si O Si O Si O O O O O Si Si O O Si Si Si O Si O O O Si O O O Si Si O O O Si O Si O O Si O Si O O Si O O O O O Si O O O O O O Si O Si Si O O O Si O O Si O O Hf O O O O O Hf O Hf Hf O O O Hf Hf O Hf Hf O O Hf Hf O O O O O O O O O Hf O O Hf Hf O O O O O O O Hf O O O Hf Hf Hf O Hf Hf O O O Hf O O O Hf O O O Hf O Hf O Hf O O O Pb Sr O O Pb Pb O Pb O Pb O O Sr Pb", "tags": "1110101011001110101010100111111101010000011100000000000110011100111100011122121222121121222221111111221212212122121121211121112222122112211121221111111111111111", "positions_angstrom": [[9.338, 0.17, 9.534], [8.043, 8.406, 9.487], [7.433, 3.972, 11.707], [5.884, 2.443, 5.3], [9.725, 1.576, 10.179], [0.564, 1.267, 5.215], [5.249, 2.811, 11.115], [8.22, 1.629, 8.1], [8.519, 5.959, 9.205], [2.386, 5.312, 10.082], [4.979, 0.571, 7.065], [3.121, 4.092, 7.483], [9.666, 1.639, 11.77], [0.256, 8.596, 9.75], [9.109, 0.392, 14.066], [8.508, 2.124, 5.06], [0.669, 1.88, 9.62], [9.2, 8.319, 5.677], [1.509, 8.017, 8.831], [8.0, 7.351, 5.071], [5.576, 0.828, 9.656], [5.835, 0.018, 8.318], [8.657, 0.53, 12.571], [1.862, 1.843, 8.577], [3.276, 1.653, 5.431], [4.419, 7.849, 8.872], [8.569, 2.466, 9.474], [3.405, 4.746, 8.944], [3.96, 6.931, 16.525], [9.266, 9.2, 10.161], [5.906, 2.99, 13.724], [1.51, 6.44, 9.303], [7.012, 6.582, 7.348], [2.532, 6.489, 15.836], [3.934, 6.487, 5.97], [2.967, 8.578, 9.291], [9.583, 1.3, 7.297], [5.411, 6.386, 5.275], [4.66, 1.943, 6.25], [0.157, 7.94, 5.028], [6.974, 6.236, 5.747], [2.454, 3.172, 13.029], [3.183, 1.845, 9.534], [6.52, 2.78, 12.254], [1.915, 0.639, 7.486], [9.534, 1.0, 5.693], [1.792, 3.168, 7.615], [2.84, 7.321, 5.11], [8.152, 7.243, 8.308], [7.395, 0.229, 7.912], [2.162, 9.77, 5.224], [4.149, 7.168, 7.411], [7.429, 4.682, 5.428], [3.195, 5.057, 6.195], [1.643, 8.293, 5.608], [1.336, 4.186, 10.685], [4.958, 6.819, 9.914], [9.048, 9.944, 5.426], [7.467, 2.858, 7.342], [8.963, 9.573, 11.737], [9.698, 6.054, 18.171], [4.422, 1.498, 10.571], [4.41, 3.12, 7.339], [1.981, 0.748, 5.84], [1.885, 4.508, 12.34], [0.653, 5.351, 12.905], [5.509, 8.985, 8.504], [3.019, 5.554, 11.578], [7.337, 3.072, 5.734], [9.196, 7.953, 7.28], [1.437, 8.235, 7.204], [2.387, 3.393, 16.594], [6.033, 8.55, 18.294], [0.738, 8.606, 20.262], [2.508, 0.477, 23.52], [0.756, 6.876, 23.944], [5.89, 6.052, 18.18], [2.512, 9.724, 21.936], [6.064, 0.881, 18.203], [6.009, 9.731, 21.932], [9.508, 0.478, 23.518], [6.009, 7.204, 22.133], [9.49, 9.931, 19.782], [6.008, 0.481, 23.517], [7.798, 6.734, 16.41], [9.428, 3.381, 18.291], [6.008, 1.954, 22.127], [7.763, 2.055, 18.706], [7.76, 8.318, 22.416], [7.759, 4.435, 23.889], [6.008, 5.73, 23.521], [0.76, 3.063, 22.418], [4.26, 4.435, 23.893], [6.108, 3.378, 18.275], [7.76, 7.331, 18.413], [0.666, 2.055, 18.576], [7.774, 5.854, 19.851], [0.725, 5.894, 20.133], [4.278, 8.61, 20.268], [2.355, 3.582, 18.233], [0.759, 4.433, 23.889], [9.509, 7.199, 22.123], [9.456, 0.878, 18.189], [7.762, 6.878, 23.943], [4.334, 0.606, 20.019], [7.76, 3.068, 22.415], [2.509, 7.196, 22.13], [9.506, 8.574, 18.259], [4.258, 8.316, 22.42], [9.531, 4.735, 19.807], [7.759, 9.686, 23.891], [0.757, 9.683, 23.887], [7.756, 3.334, 20.295], [2.509, 1.946, 22.128], [0.705, 0.598, 20.004], [2.532, 1.044, 18.351], [4.257, 6.876, 23.948], [6.007, 4.727, 19.793], [9.51, 1.949, 22.128], [2.323, 4.833, 15.867], [4.236, 3.321, 20.164], [2.491, 4.808, 19.887], [4.258, 3.067, 22.418], [4.224, 7.339, 18.618], [4.293, 5.872, 20.105], [2.525, 10.053, 19.81], [2.508, 5.727, 23.522], [6.008, 4.482, 21.934], [4.258, 1.626, 23.944], [4.26, 9.685, 23.893], [4.376, 2.03, 18.554], [7.758, 1.628, 23.942], [9.506, 9.727, 21.933], [3.867, 2.707, 16.421], [6.037, 9.929, 19.783], [9.51, 4.476, 21.932], [0.759, 1.625, 23.947], [0.756, 3.324, 20.226], [0.816, 7.366, 18.614], [7.775, 8.58, 20.223], [9.508, 5.729, 23.515], [7.765, 0.614, 20.096], [0.76, 8.313, 22.415], [2.511, 4.475, 21.937], [3.926, 0.628, 11.804], [1.098, 7.113, 16.386], [4.292, 1.718, 14.362], [9.478, 4.983, 11.147], [2.791, 6.852, 14.29], [1.668, 9.977, 13.954], [1.87, 7.94, 12.804], [5.858, 5.601, 15.988], [1.101, 2.416, 16.396], [0.237, 10.443, 15.602], [7.219, 1.241, 12.23], [9.722, 5.567, 16.017], [2.492, 6.186, 18.437], [2.514, 8.698, 18.344], [6.162, 4.827, 9.67], [1.753, 0.974, 12.296]]}, "run_times": ["melt and quench of 2 cells with the learned potential PET-MAD, 64 runs (160 atoms): 2,044 to 4,398 s each on 4 vCPUs (AMD EPYC, Intel Xeon).", "r²SCAN relaxation, 128 runs (160 atoms): 132 to 1,260 s each on 16 vCPUs (AMD EPYC, Intel Xeon).", "HSE06 single point, 4 runs (160 atoms): 402 to 963 s each on 16 vCPUs (AMD EPYC, Intel Xeon)."]}